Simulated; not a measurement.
{"formula": "K2LiAlH6", "space_group": "R-3m", "property": "point defect", "of": {"defect": "K vacancy", "site": ["K", "6c", 0, 0, 0.2863]}, "method": {"name": "HSE06 supercell at one k-point, with the atoms held where r²SCAN left them after a search in PBEsol, and corrected for its size", "program": "VASP 6.6.1, with our DFT code for the band gap and the permittivities, and pydefect 0.10.1 for the correction", "known_error": "This sort of defect wasn't checked systematically, but donors' levels deeper than 0.1 eV were 0.3 eV from measured ones on average, and anion vacancies' 0.5 eV; it binds localised holes less deeply than our study in r²SCAN, by up to 2 eV in the widest gaps."}, "notes": ["The remaining notes are on the crystal's structure and ground state.", "The gap in r²SCAN is typically 20 to 30% too narrow, by our tests."], "caution": "Some of these results are doubtful; see the notes after them.", "values": {"host_band_gap_eV": 3.69, "stable_charges": [0, -1], "further_charges_may_be_stable": true, "transition_levels": [{"charges": "0/-1", "above_valence_band_eV": null, "below_conduction_band_eV": null}]}, "structure": {"cell": {"a": 5.564, "c": 27.142}, "sites": [["K", "6c", 0, 0, 0.127], ["K", "6c", 0, 0, 0.2863], ["Li", "6c", 0, 0, 0.4075], ["Al", "3a", 0, 0, 0], ["Al", "3b", 0, 0, 0.5], ["H", "18h", 0.1445, 0.8555, 0.4608], ["H", "18h", 0.1512, 0.8488, 0.0372]], "relaxed_in": "r²SCAN", "starting_structure": "a calculated one from the Materials Project"}, "ground_state": {"method": "r²SCAN", "program": "our DFT code", "energy_above_hull_meV_per_atom": 0, "magnetic_order": "none"}, "notes_on_the_results": {"notes": ["Charges from +1 to −1 were calculated, in a supercell of 60 atoms whose images lie 9.6 Å apart. There, at one mean-value k-point, away from Γ, VASP relaxed seven defect structures with PBEsol, and then, with r²SCAN, the best at each charge that the defect held. A relaxation stops, often at its first step in the second functional, once it is predicted to gain under 4 meV more in the first or 8 meV in the second, and that gain is counted. One that runs out of steps may have up to 50 meV left. The size correction (after Kumagai and Oba) uses a static permittivity of 7.5 to 8.3 by axis. Of two sites it is on the one that is lowest at a charge of −1, by 0.16 eV in PBEsol. Its other charges were started only there, and on another site its levels may differ.", "VASP then ran HSE06 on two of the defect's structures and on the perfect cell, with the atoms held. Those are the states that were stable in r²SCAN or might become so, and the hybrid hasn't tested any other charge. The valence-band top is the perfect cell's highest level, moved by r²SCAN's step from its k-point to the true top, and the gap of 3.7 eV is HSE06's by our DFT code.", "As the Fermi level rises through the gap, the defect's charge goes from 0 to −1. (0/−1) isn't settled: at a charge of 0, the study in r²SCAN, with self-interaction taken out, traps its hole, and the hybrid binds it less than that study does, and by under 0.6 eV if at all, on a structure from that study. It isn't known whether the defect can turn positive.", "Counting from the valence-band top, the study from r²SCAN's energies, in the same gap, has (0/−1) at 0.61 eV. That study's energy at a charge of 0 isn't plain r²SCAN's, whose self-interaction tends to spread a carrier. The trapped hole's energy is taken from its orbital, as calculated in the same structure without that carrier.", "At a charge of −1, its 12 nearest H (at first 2.80 to 2.88 Å away) move about 0.1 Å outwards, and its 4 nearest Li (at first 3.29 Å away) move about 0.1 Å inwards.", "With self-interaction taken out, the study in r²SCAN traps a hole 0.61 eV from the valence-band top, at a charge of 0. Methods can differ by half an eV or more on such a carrier, even on one structure.", "These further numbers aren't settled. A state at a charge of 0 isn't counted, since a carrier is bound less than in r²SCAN with its self-interaction taken out. If it is counted, then by HSE06's own states, at 0 and −1, (0/−1) lies 0.05 eV inside the valence band.", "No starting structure put a second hole into the first one's distortion, so a state with two may lie lower than any here, which would deepen its level or add one.", "The study in r²SCAN has these doubts, which the hybrid hasn't tested. With the Fermi level at the valence-band top, Li on K's site and a distant vacancy of Li together cost 4.3 eV less, so there this vacancy may turn into such a pair.", "HSE06 often makes so wide a gap too narrow, by a few tenths of an eV or, in the widest, by over 2 eV, so levels may lie further from one edge or both than is given, and one just inside the true gap may be missed."]}, "run_times": {"this_property": ["Our DFT code, r²SCAN single point (20 atoms, 32 k-points): 5 s on 4 vCPUs (AMD EPYC).", "Our DFT code, HSE06 single point with band energies (20 atoms, 25 k-points, bands at 1 k-point): 47 s on 16 vCPUs (AMD EPYC).", "Our DFT code, r²SCAN single point with band energies (20 atoms, 108 k-points, bands at 4 k-points): 7 s on 4 vCPUs (AMD EPYC).", "Our DFT code, r²SCAN DFPT Γ-point phonons, permittivity and Born charges with their ground state (20 atoms, 32 k-points, further k-points of its own for the field's response): 18 s on 16 vCPUs (AMD EPYC).", "pydefect, finite-size charge corrections, 11 runs: 2 to 3 s each on 4 vCPUs, summing to 26 s.", "Its runs, timed or not, include those on the perfect crystal, and the semilocal search for the defect's structures."]}}